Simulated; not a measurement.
{"formula": "Ca3ZnGa2", "space_group": "P4/mmm", "property": "phonon-limited electrical resistivity", "method": {"name": "An attempt at harmonic phonons and their coupling to the electrons by linear response in r²SCAN, without spin–orbit coupling", "program": "dft", "known_error": "In our tests, several metals that have been made had an imaginary phonon in PBEsol, and of the 48 that didn't, three had one in r²SCAN."}, "structure": {"cell": {"a": 3.638, "c": 11.033}, "sites": [["Ca", "1a", 0, 0, 0], ["Ca", "2g", 0, 0, 0.3324], ["Zn", "1d", 0.5, 0.5, 0.5], ["Ga", "2h", 0.5, 0.5, 0.1661]], "relaxed_in": "r²SCAN", "starting_structure": "a calculated one from the Alexandria database"}, "values": {"resistivity_300K_microohm_cm": null}, "ground_state": {"method": "r²SCAN", "program": "dft", "energy_above_hull_meV_per_atom": 54, "magnetic_order": "none"}, "notes_on_the_results": {"notes": ["No value is given. In r²SCAN it has an imaginary harmonic phonon, of 3.5i meV at q = (0.5, 0.5, 0) in the reciprocal axes of the cell that is given. The crystal may distort, or be held by its atoms' own motion, or the functional may be wrong. A mode this small can also come from too few k-points. Over the two modes of that frequency, Ga has 69% of the atoms' mean square displacement, Ca 18% and Zn 12%. That displacement is 100% in the plane of a and b. Of the mean square motion between Ga and its nearest neighbours (Ca), 9% is along the bonds and the rest across them."]}, "run_times": {"this_property": ["r²SCAN single point, 2 runs (6 atoms): 10 s (64 k-points) and 16 s (588 k-points) on 4 vCPUs (Intel Xeon).", "r²SCAN relaxation (6 atoms, 256 k-points, 4 steps): 23 s on 4 vCPUs (Intel Xeon).", "r²SCAN DFPT electron–phonon coupling with its ground state, Boltzmann resistivity and Eliashberg equations, stopped early after an imaginary phonon (6 atoms, 128 k-points, 16-point q-mesh): 2.7 min on 16 vCPUs (Intel Xeon).", "Together these used 47 vCPU-minutes."]}}